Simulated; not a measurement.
{"formula": "Ni3In2S2", "space_group": "R-3m", "property": "electron–phonon coupling and superconductivity", "method": {"name": "Harmonic phonons and their coupling to the electrons by linear response in r²SCAN, without spin–orbit coupling, and then the isotropic Eliashberg equations, with an assumed μ* of 0.13, the conventional value (arXiv:cond-mat/9604124), which we take at the phonons' root mean square energy", "program": "dft", "known_error": "In our tests on 39 superconductors it gave 0.3 to 5.5 times the measured transition temperature, and typically 1.3 times, on 20 its λ was typically 1.5 times the value inferred from experiment, and a few metals that hardly superconduct, or don't, got transitions of up to 12 K."}, "notes": ["The mesh of phonons stands for a supercell 13 Å wide. The electrons' smearing of 0.4 eV, with which the phonons were calculated, can hide a weak charge-density wave. For the sums over the Fermi surface, the phonons and their coupling were interpolated onto a much denser mesh.", "A transition temperature of zero means that none was found down to 0.1 K."], "structure": {"cell": {"a": 5.375, "c": 13.486}, "sites": [["Ni", "9d", 0.5, 0, 0.5], ["In", "3a", 0, 0, 0], ["In", "3b", 0, 0, 0.5], ["S", "6c", 0, 0, 0.277]], "relaxed_in": "r²SCAN", "starting_structure": "a calculated one from the Materials Project"}, "values": {"electron_phonon_coupling_lambda": 0.25, "lambda_by_the_element_that_moves": {"Ni": 0.11, "In": 0.08, "S": 0.06}, "three_lowest_branches_share_of_lambda_percent": 20, "most_strongly_coupled_share_of_the_zone_that_gives_half_of_lambda_percent": 40, "superconducting_temperature_K": 0.0, "superconducting_temperature_at_other_mu_star_K": {"0.10": 0, "0.16": 0}, "superconducting_temperature_anisotropic_K": 0.0, "sommerfeld_coefficient_with_phonon_enhancement_mJ_per_K2_per_mol_of_formula_units": 8.2, "states_of_both_spins_at_fermi_level_per_eV_per_atom": 0.4, "plasma_energy_eV": 3.2, "root_mean_square_fermi_speed_1e6_m_per_s": 0.4, "coupling_weighted_logarithmic_mean_phonon_energy_meV": 17, "coupling_weighted_root_mean_square_phonon_energy_meV": 24, "lambda_times_mean_square_phonon_energy_meV2": 150, "phonon_energy_below_which_half_of_lambda_lies_meV": 16, "highest_phonon_energy_meV": 50}, "ground_state": {"method": "r²SCAN", "program": "dft", "energy_above_hull_meV_per_atom": 0, "magnetic_order": "none"}, "notes_on_the_results": {"notes": ["With an eighth of the points on the mesh for the Fermi surface, λ comes out 7% higher. That is usually mostly the coarser mesh's own error, and no error bar. The density of states on the mesh for the Fermi surface is 4% above the converged one, so λ is probably about as much too high. The figure that is given for the states at the Fermi level is the converged one, and not the mesh's. The phonons' own mesh wasn't refined. At q = (0, 0, 1.5) and q = (0.5, 0, 0.5) in the reciprocal axes of the cell that is given, where a distortion would double the primitive cell, the phonons are merely interpolated, so an instability there could be missed."]}, "run_times": {"this_property": ["r²SCAN single point, 2 runs (7 atoms): 5 s (108 k-points) and 12 s (9×9×9 k-mesh) on 4 vCPUs (AMD EPYC).", "r²SCAN relaxation (7 atoms, 7×7×7 k-mesh, 3 steps): 15 s on 4 vCPUs (AMD EPYC).", "r²SCAN DFPT electron–phonon coupling with its ground state, Boltzmann resistivity and Eliashberg equations (7 atoms, 432 k-points, 16-point q-mesh, 3,456-point fine k- and q-mesh): 95 min on 60 vCPUs (Intel Xeon).", "Together these used 95 vCPU-hours."]}}